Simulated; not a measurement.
{"formula": "Ba3SrS4", "space_group": "P4/mmm", "property": "electric field gradients and quadrupole couplings", "method": {"name": "r²SCAN+rVV10", "program": "dft", "known_error": "In our tests on 74 crystals, 83 quadrupole couplings of various elements lay typically 10% from the measured ones, and within 25% four times in five, though small ones can be far off."}, "notes": ["The gradients are for atoms at rest. Vzz is the tensor's principal value of largest size. A coupling is the size of eQVzz/h, for the isotope's tabulated quadrupole moment Q (Stone, IAEA, INDC(NDS)-0833, 2021). A site's number counts its element's sites in the structure's order.", "The remaining notes are on the crystal's structure and ground state.", "The gap in r²SCAN+rVV10 is typically 20 to 30% too narrow, by our tests."], "structure": {"cell": {"a": 4.464, "c": 12.599}, "sites": [["Ba", "1a", 0, 0, 0], ["Ba", "2h", 0.5, 0.5, 0.254], ["Sr", "1b", 0, 0, 0.5], ["S", "1c", 0.5, 0.5, 0], ["S", "1d", 0.5, 0.5, 0.5], ["S", "2g", 0, 0, 0.2575]], "relaxed_in": "r²SCAN+rVV10", "starting_structure": "a calculated one from the Open Quantum Materials Database"}, "values": {"sites": {"Ba1": {"Vzz_1e21_V_per_m2": 3.63, "asymmetry": 0.0, "isotope": "137Ba", "quadrupole_coupling_size_MHz": 20.7, "highest_NQR_line_MHz": 10.4}, "Ba2": {"Vzz_1e21_V_per_m2": -0.25, "asymmetry": 0.0, "isotope": "137Ba", "quadrupole_coupling_size_MHz": 1.45, "highest_NQR_line_MHz": 0.727}, "Sr": {"Vzz_1e21_V_per_m2": -2.45, "asymmetry": 0.0, "isotope": "87Sr", "quadrupole_coupling_size_MHz": 18.1, "highest_NQR_line_MHz": 3.01}, "S1": {"Vzz_1e21_V_per_m2": 0.21, "asymmetry": 0.0, "Vzz_axis": "along c (towards a neighbouring Ba)", "isotope": "33S", "quadrupole_coupling_size_MHz": 0.35, "highest_NQR_line_MHz": 0.175}, "S2": {"Vzz_1e21_V_per_m2": -3.16, "asymmetry": 0.0, "Vzz_axis": "along c (towards a neighbouring Ba)", "isotope": "33S", "quadrupole_coupling_size_MHz": 5.31, "highest_NQR_line_MHz": 2.65}, "S3": {"Vzz_1e21_V_per_m2": 1.41, "asymmetry": 0.0, "Vzz_axis": "along c (along its bonds to Ba and Sr)", "isotope": "33S", "quadrupole_coupling_size_MHz": 2.36, "highest_NQR_line_MHz": 1.18}}}, "ground_state": {"method": "r²SCAN+rVV10", "program": "dft", "energy_above_hull_meV_per_atom": 20, "magnetic_order": "none"}, "notes_on_the_results": {"notes": ["By Löwdin's projections, S1's p orbital along the axis of Vzz holds 1.61 electrons, and the two across it 1.61 each on average; S2's p orbital along the axis of Vzz holds 1.63 electrons, and the two across it 1.62 each on average; S3's p orbital along the axis of Vzz holds 1.61 electrons, and the two across it 1.61 each on average. These counts move charge from anions to cations, so they compare only between sites with like neighbours, and to about 0.03 electron. In our tests an imbalance of under 0.2 electron followed the gradient poorly."]}, "run_times": {"this_property": ["r²SCAN+rVV10 single point with electric field gradients (8 atoms, 144 k-points): 11 s on 4 vCPUs (AMD EPYC).", "r²SCAN+rVV10 single point (8 atoms, 144 k-points): 12 s on 4 vCPUs (AMD EPYC).", "Together these used 92 vCPU-seconds."]}}